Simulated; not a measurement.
{"formula": "MgMn2Se3", "space_group": "Immm", "property": "electric field gradients and quadrupole couplings", "method": {"name": "r²SCAN", "program": "dft", "known_error": "In our tests on 74 crystals, none a known magnet or with a U, 83 quadrupole couplings lay typically 10% from the measured ones, but small ones can be far off, and in four salts with nearly degenerate d orbitals Fe's Mössbauer splittings were mostly 1.6 to 3 times too large."}, "notes": ["The gradients are for atoms at rest. Vzz is the tensor's principal value of largest size. A coupling is the size of eQVzz/h, for the isotope's tabulated quadrupole moment Q (Stone, IAEA, INDC(NDS)-0833, 2021). A site's number counts its element's sites in the structure's order.", "The gradients are those of the magnetic state, whose order, uneven filling of the orbitals or slight distortion can give a site a gradient or an asymmetry that the structure's symmetry forbids. Where it makes a site's atoms differ, the largest is given. An NQR line leaves out the hyperfine field of that order, which would split it.", "The remaining notes are on the crystal's structure and ground state.", "A non-collinear magnetic order, of which none was calculated, may be lower.", "r²SCAN can choose the wrong magnetic order, or give one to a crystal that really has none."], "caution": "The crystal's structure or ground state is in some doubt; see the notes after the results.", "values": {"sites": {"Mg": {"Vzz_1e21_V_per_m2": -0.011, "asymmetry": 0.12, "isotope": "25Mg", "quadrupole_coupling_size_MHz": 0.055, "highest_NQR_line_MHz": 0.016}, "Mn": {"Vzz_1e21_V_per_m2": -0.024, "asymmetry": 0.03, "Vzz_axis": "at 25° to its shortest bond (to Se)", "isotope": "55Mn", "quadrupole_coupling_size_MHz": 0.192, "highest_NQR_line_MHz": 0.058}, "Se1": {"Vzz_1e21_V_per_m2": -3.83, "asymmetry": 0.26}, "Se2": {"Vzz_1e21_V_per_m2": 1.91, "asymmetry": 0.07}}}, "structure": {"cell": {"a": 3.851, "b": 5.444, "c": 11.544}, "sites": [["Mg", "2a", 0, 0, 0], ["Mn", "4i", 0, 0, 0.3334], ["Se", "2d", 0.5, 0, 0.5], ["Se", "4j", 0.5, 0, 0.1676]], "relaxed_in": "r²SCAN", "starting_structure": "a calculated one from the Alexandria database"}, "ground_state": {"method": "r²SCAN", "program": "dft", "energy_above_hull_meV_per_atom": 36, "magnetic_order": "antiferromagnetic"}, "notes_on_the_results": {"notes": ["By Löwdin's projections, Mn's d orbitals hold 5.36 electrons, and dxy + dx²−y² − (dxz + dyz)/2 − dz² is 0.00, with z along the axis of Vzz. These counts move charge from anions to cations, so they compare only between sites with like neighbours, and to about 0.03 electron. A positive imbalance makes Vzz more positive, but uneven p orbitals, which aren't counted, often outweigh it.", "The remaining notes are on the crystal's structure and ground state.", "In its magnetic order, a distortion shifts atoms by up to 0.02 Å, which is averaged out in the structure that is given.", "Without a U, the gap in r²SCAN of a compound with moments on an open d shell can be several times too narrow."]}, "run_times": {"this_property": ["r²SCAN single point with electric field gradients (12 atoms, 180 k-points, spin-polarised): 29 s on 16 vCPUs (AMD EPYC).", "r²SCAN single point (12 atoms, 180 k-points, spin-polarised): 29 s on 16 vCPUs (AMD EPYC).", "Together these used 15 vCPU-minutes."]}}